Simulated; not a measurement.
{"formula": "Cd2(C4O4)(OH)2", "space_group": "Pbca", "property": "electric field gradients and quadrupole couplings", "method": {"name": "r²SCAN+rVV10", "program": "dft", "known_error": "In our tests on 74 crystals, 83 quadrupole couplings of various elements lay typically 10% from the measured ones, and within 25% four times in five, though small ones can be far off."}, "notes": ["The gradients are for atoms at rest. Vzz is the tensor's principal value of largest size. A coupling is the size of eQVzz/h, for the isotope's tabulated quadrupole moment Q (Stone, IAEA, INDC(NDS)-0833, 2021). A site's number counts its element's sites in the structure's order.", "Our tests had no ²H. Where water or a CH₃, NH₃ or NH₄ group turns, a measured coupling is an average, and can be far smaller.", "The remaining notes are on the crystal's structure and ground state.", "The gap of an oxide of Zn, Cd, In or tetravalent Sn in r²SCAN+rVV10 is often half the real one."], "caution": "Some of these results are doubtful; see the notes after them.", "values": {"sites": {"Cd": {"Vzz_1e21_V_per_m2": 6.64, "asymmetry": 0.97}, "H": {"Vzz_1e21_V_per_m2": 3.88, "asymmetry": 0.02, "isotope": "2H", "quadrupole_coupling_size_MHz": 0.268, "highest_NQR_line_MHz": 0.202}, "C1": {"Vzz_1e21_V_per_m2": 3.59, "asymmetry": 0.62}, "C2": {"Vzz_1e21_V_per_m2": 3.64, "asymmetry": 0.51}, "O1": {"Vzz_1e21_V_per_m2": 9.54, "asymmetry": 0.2, "Vzz_axis": "towards a neighbouring H", "isotope": "17O", "quadrupole_coupling_size_MHz": 5.91, "highest_NQR_line_MHz": 1.76}, "O2": {"Vzz_1e21_V_per_m2": -13.5, "asymmetry": 0.61, "Vzz_axis": "at 90° to its shortest bond (to C)", "isotope": "17O", "quadrupole_coupling_size_MHz": 8.35, "highest_NQR_line_MHz": 2.36}, "O3": {"Vzz_1e21_V_per_m2": -12.9, "asymmetry": 0.62, "Vzz_axis": "at 87° to its shortest bond (to C)", "isotope": "17O", "quadrupole_coupling_size_MHz": 7.98, "highest_NQR_line_MHz": 2.25}}}, "structure": {"cell": {"a": 5.797, "b": 15.785, "c": 6.858}, "sites": [["Cd", "8c", 0.0314, 0.1913, 0.1005], ["H", "8c", 0.2037, 0.6795, 0.7291], ["C", "8c", 0.0853, 0.0492, 0.4326], ["C", "8c", 0.1325, 0.541, 0.9603], ["O", "8c", 0.152, 0.7317, 0.6674], ["O", "8c", 0.1891, 0.1092, 0.3503], ["O", "8c", 0.2084, 0.0898, 0.9087]], "relaxed_in": "r²SCAN+rVV10", "starting_structure": "a measured one from the Crystallography Open Database"}, "ground_state": {"method": "r²SCAN+rVV10", "program": "dft", "energy_above_hull_meV_per_atom": 245, "magnetic_order": "none"}, "notes_on_the_results": {"notes": ["By Löwdin's projections, O1's p orbital along the axis of Vzz holds 1.56 electrons, and the two across it 1.85 each on average; O2's p orbital along the axis of Vzz holds 1.85 electrons, and the two across it 1.54 each on average; O3's p orbital along the axis of Vzz holds 1.84 electrons, and the two across it 1.52 each on average. These counts move charge from anions to cations, so they compare only between sites with like neighbours, and to about 0.03 electron. In our tests such counts followed large changes of a gradient, but not always those of about 10%.", "Where the asymmetry is near 1, Vzz's sign and axis say little."]}, "run_times": {"this_property": ["r²SCAN+rVV10 single point with electric field gradients (56 atoms, 72 k-points): 26 s on 16 vCPUs (AMD EPYC).", "r²SCAN+rVV10 single point (56 atoms, 72 k-points): 52 s on 16 vCPUs (AMD EPYC).", "Together these used 21 vCPU-minutes."]}}